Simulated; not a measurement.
{"formula": "PbLa2F8", "space_group": "C2/m", "property": "band gap", "method": {"name": "HSE06, without phonons or spin–orbit coupling, but for the values that name the coupling", "program": "dft", "known_error": "In our tests on ten halides of Tl or Pb, HSE06 without spin–orbit coupling missed the measured gap by 0.3 eV on average, either way."}, "notes": ["The change that spin–orbit coupling makes to the gap is from HSE06 made self-consistent with it.", "In our tests on five halides of Tl or Pb, HSE06's gap with the coupling was 0.4 to 1.0 eV narrower than the measured one.", "Coordinates of k are in the reciprocal axes of the conventional cell."], "values": {"band_gap_eV": 6.95, "gap_type": "indirect", "valence_top_at": "zone-boundary point k = (0.5, 0.5, 0)", "conduction_bottom_at": "zone-boundary point k = (1, 0, 0)", "least_direct_gap_eV": 7.01, "least_direct_gap_at": "zone-boundary point k = (0.5, 0.5, 0)", "band_gap_with_spin_orbit_eV": 6.34, "gap_type_with_spin_orbit": "direct, or nearly so", "least_direct_gap_with_spin_orbit_eV": 6.34}, "structure": {"cell": {"a": 14.453, "b": 4.025, "c": 5.911, "beta": 112.4}, "sites": [["Pb", "2a", 0, 0, 0], ["La", "4i", 0.3281, 0, 0.3262], ["F", "4i", 0.0995, 0, 0.4555], ["F", "4i", 0.176, 0, 0.9542], ["F", "4i", 0.2927, 0, 0.688], ["F", "4i", 0.4735, 0, 0.229]], "relaxed_in": "r²SCAN", "starting_structure": "a calculated one from the Materials Project"}, "ground_state": {"method": "r²SCAN", "program": "dft", "energy_above_hull_meV_per_atom": 22, "band_gap_eV": 5.91, "band_gap_with_spin_orbit_eV": 5.39, "magnetic_order": "none"}, "notes_on_the_results": {"notes": ["The remaining notes are on the crystal's structure and ground state.", "The crystal's relaxation began in space group P1 with 11 atoms in the primitive cell, and ended within 0.03 Å of the higher symmetry of space group C2/m."]}, "run_times": {"this_property": ["HSE06 single point with band energies, 2 runs (11 atoms, 36 k-points): 7 s (bands at 1 k-point) and 8 s (bands at 4 k-points) on 16 vCPUs (AMD EPYC).", "HSE06+SOC single point with band energies (11 atoms, 36 k-points, bands at 1 k-point): 99 s on 16 vCPUs (Intel Xeon).", "Together these used 30 vCPU-minutes."]}}